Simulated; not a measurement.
{"formula": "Ba2PtAuN", "space_group": "P4/mmm", "property": "Mössbauer parameters", "of": {"nucleus": "197Au"}, "method": {"name": "r²SCAN+rVV10", "program": "dft", "known_error": "Those of linear gold(I) were 11 to 38% too small, and those of square-planar gold(III) up to 1.9 mm/s off, most of all where the measured one is near zero."}, "notes": ["Spin–orbit coupling is left out, which can move the gradients at and beside Pt and Au. In our tests it moved some heavy elements' by next to nothing, and Bi's in Bi₂Se₃ by over half.", "The line was fitted to shifts from −1.47 to +2.45 mm/s, so one outside that range may be further off."], "values": {"sites": {"Au": {"isomer_shift_mm_per_s": null, "quadrupole_splitting_mm_per_s": -0.79, "Vzz_1e21_V_per_m2": -7.48, "asymmetry": 0, "Vzz_axis": "along c (towards a neighbouring Au)"}}}, "structure": {"cell": {"a": 5.709, "c": 3.825}, "sites": [["Ba", "2e", 0, 0.5, 0.5], ["Pt", "1a", 0, 0, 0], ["Au", "1c", 0.5, 0.5, 0], ["N", "1b", 0, 0, 0.5]], "relaxed_in": "r²SCAN+rVV10", "starting_structure": "a calculated one from the Alexandria database"}, "ground_state": {"method": "r²SCAN+rVV10", "program": "dft", "energy_above_hull_meV_per_atom": 19, "magnetic_order": "none"}, "notes_on_the_results": {"notes": ["The parameters are for atoms at rest. Velocities are for the γ ray of 77.3 keV. The splitting has the sign of eQVzz, for the ground level's tabulated quadrupole moment Q of +547 mb (Stone, IAEA, INDC(NDS)-0833, 2021).", "At Au the isomer shift comes out as +7.79 mm/s.", "At Au, a coarser mesh of k-points changes the quadrupole splitting by 0.06 mm/s.", "By Löwdin's projections in the DFT code, Au's d orbitals hold 9.73 electrons, and dxy + dx²−y² − (dxz + dyz)/2 − dz² is +0.01, with z along the axis of Vzz. These counts move charge from anions to cations, so they compare only between sites with like neighbours, and to about 0.03 electron. A positive imbalance makes Vzz more positive, but uneven p orbitals, which aren't counted, often outweigh it.", "The isomer shift is against a source in Pt, from the density at the nucleus by a straight line that is fitted to the measured shifts of 12 sites. It misses those by nearly a fifth of their range, so the shift isn't given as a value."]}, "run_times": {"this_property": ["r²SCAN+rVV10 single point with electric field gradients (5 atoms, 3,000 k-points): 76 s on 4 vCPUs (Intel Xeon).", "r²SCAN+rVV10 single point with electric field gradients on a coarser k-mesh as a check (5 atoms, 1,408 k-points): 42 s on 4 vCPUs (Intel Xeon).", "r²SCAN+rVV10 single point (5 atoms, 648 k-points): 15 s on 4 vCPUs (AMD EPYC).", "Together these used 8.9 vCPU-minutes."]}}